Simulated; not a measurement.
{"formula": "Na2U3Po6", "space_group": "C2/m", "property": "relaxed structure and formation energy", "method": {"name": "r²SCAN+rVV10", "program": "dft", "known_error": "On compounds of Pa to Cm in our tests, with or without rVV10, it missed over 50 measured formation enthalpies by 0.07 to 0.08 eV per atom and 147 volumes by 2.2% on average. Its competing phases and elements may have used any of our builds. Put on one zero, their energies agreed within 0.13 meV per atom in nine of ten, but about one magnetic run in fifty ended in another state."}, "notes": ["DFT took every step of the relaxation. No distortion of lower symmetry was looked for, except any that an order of spins or orbitals brings, so the crystal may be unstable against one.", "The values with spin–orbit coupling rest on a further run, with no atom moved and the spins started along c. All the others leave it out. With Pa to Cm we haven't tested the coupling's effect on the formation energy against measurement, and it can differ much between functionals and between programs.", "The hull is built from a list of measured and predicted phases of these elements, in the same method. Most of those were relaxed by a learned potential and then loosely by DFT, which in a few left the potential's cell as it was.", "In our tests the cohesive energies of Th to Cm missed by up to 1 eV per atom.", "Without spin–orbit coupling, which lowers free atoms of Tl, Pb, Bi and Po, the cohesive energy is too high.", "The density takes Po's mass number as 209.", "The states at the Fermi level are averaged over about 0.1 eV.", "A label such as U1 counts that element's sites, in the structure's order.", "Our list of phases has no other structure of this formula, so none was compared.", "Nearly all the compounds of Po from which the hull is built are copies of like elements' compounds, so a missing competing phase is likelier than usual.", "A partly filled 5f shell has several states in r²SCAN, and a calculation can end in one that is up to 0.1 eV per atom above the lowest, with another gap and another ranking of the magnetic orders. In our tests, r²SCAN's volumes for metals with moments on uranium ran from 4% too small to 7% too large.", "The moments on uranium are the spins alone, without the orbital moment, which opposes the spin and is usually as large or larger. The real moments on uranium, and their order, may be quite different, and in many such metals they vanish.", "DFT can miss strong correlation in the 5f bands of uranium, so the real states at the Fermi level may be quite different.", "r²SCAN+rVV10 can give a metal moments that are too large, or that the real one lacks, and can choose the wrong order."], "caution": "Some of these results are doubtful; see the notes after them.", "structure": {"cell": {"a": 7.798, "b": 13.494, "c": 8.1, "beta": 108.81}, "sites": [["Na", "4g", 0, 0.1659, 0], ["U", "2c", 0, 0, 0.5], ["U", "4h", 0, 0.3319, 0.5], ["Po", "4i", 0.2563, 0, 0.2545], ["Po", "8j", 0.252, 0.1641, 0.7477]], "relaxed_in": "r²SCAN+rVV10", "before_relaxation": {"source": "a guess, made by putting other elements into another crystal's structure, with its cell estimated from like compounds, by learned potentials and a fit to DFT's volumes", "space_group": "C2/m", "cell": {"a": 7.997, "b": 13.821, "c": 8.312, "beta": 108.58}, "sites": [["Na", "4g", 0, 0.166, 0], ["U", "2c", 0, 0, 0.5], ["U", "4h", 0, 0.3337, 0.5], ["Po", "4i", 0.2551, 0, 0.2654], ["Po", "8j", 0.2443, 0.1669, 0.7332]]}}, "values": {"formation_energy_eV_per_atom": -0.807, "energy_above_hull_meV_per_atom": 23, "cohesive_energy_eV_per_atom": 3.99, "band_gap_eV": 0.0, "states_at_fermi_level_per_eV_per_atom": 0.48, "unenhanced_sommerfeld_coefficient_mJ_per_K2_per_mol_of_atoms": 1.13, "density_g_per_cm3": 8.29, "volume_Å3_per_atom": 36.67, "magnetic_order": "ferromagnetic", "kind_of_order_is_decided_in_this_method": false, "net_moment_μB_per_formula_unit": 8.0, "formation_energy_with_spin_orbit_eV_per_atom": -0.707, "band_gap_with_spin_orbit_eV": 0.0, "states_at_fermi_level_with_spin_orbit_per_eV_per_atom": 0.4, "dimensions_of_bonding": 3, "is_polar": false, "nearest_neighbours_Å": {"U–Po": 3.2, "Na–Po": 3.26}, "neighbours": {"Na": "6 Po at 3.26 Å [octahedron]", "U1": "6 Po (4 at 3.20 and 2 at 3.24 Å) [octahedron]", "U2": "6 Po (2 at 3.20, 2 at 3.21 and 2 at 3.24 Å) [octahedron]", "Po1": "3 U (2 at 3.21 and 1 at 3.24 Å) and 2 Na at 3.26 Å", "Po2": "3 U (2 at 3.20 and 1 at 3.24 Å) and 2 Na at 3.26 Å"}, "lowest_mixture_of_other_formulas": [{"formula": "NaUPo2", "space_group": "R-3m", "share_of_atoms": 0.727, "formation_energy_eV_per_atom": -0.872, "structure_is_by_analogy": true}, {"formula": "UPo2", "space_group": "Immm", "share_of_atoms": 0.273, "formation_energy_eV_per_atom": -0.718, "structure_is_by_analogy": true}], "energy_above_that_mixture_meV_per_atom": 23}, "notes_on_the_results": {"notes": ["The formation energy is relative to bcc Na, α-U and simple cubic Po.", "The relaxed crystal is itself among the listed phases, one built by analogy with a form of Na₂U₃Te₆.", "Polonium and uranium have no stable isotopes, so this crystal is radioactive.", "The magnetic order is undecided, since the lowest states are too close to rank with confidence."]}, "run_times": {"relaxation_and_ground_state": ["r²SCAN+rVV10 single point (11 atoms, 3×3×3 k-mesh, spin-polarised): 5.7 min on 4 vCPUs (Intel Xeon).", "r²SCAN+rVV10 single point, 15 runs (light settings): from 20 s (11 atoms, 84 k-points, spin-polarised) to 15 min (22 atoms, 48 k-points, spin-polarised) on 16 vCPUs, summing to 46 min.", "r²SCAN+rVV10 single point, 3 runs (spin-polarised, light settings): from 31 min (22 atoms, 64 k-points) to 62 min (44 atoms, 36 k-points) on 32 vCPUs (Intel Xeon), summing to 2.2 h.", "r²SCAN+rVV10 relaxation, with its SCF unconverged, 7 runs (spin-polarised): from 4.7 min (22 atoms, 60 k-points) to 3.1 h (22 atoms, 192 k-points) on 16 vCPUs, summing to 7.9 h.", "r²SCAN+rVV10 relaxation, 4 runs (spin-polarised): from 68 min (11 atoms, 100 k-points, 19 steps) to 4.7 h (22 atoms, 60 k-points, 17 steps) on 32 vCPUs (Intel Xeon), summing to 12 h.", "r²SCAN+rVV10 relaxation, 3 runs (spin-polarised, 8 steps): from 35 min (11 atoms, 240 k-points) to 62 min (11 atoms, 384 k-points) on 16 vCPUs (Intel Xeon), summing to 2.6 h.", "r²SCAN+rVV10 relaxation, unfinished (44 atoms, 30 k-points, spin-polarised): 5.0 h on 32 vCPUs (Intel Xeon).", "r²SCAN+rVV10 relaxation, out of memory (22 atoms, 192 k-points, spin-polarised): 7 s on 32 vCPUs (Intel Xeon).", "r²SCAN+rVV10 single point, with its SCF unconverged, 2 runs (44 atoms, 96 k-points, spin-polarised): 23 to 29 min each on 32 vCPUs.", "r²SCAN+rVV10 single point, out of memory (44 atoms, 96 k-points, spin-polarised): 5 s on 32 vCPUs (Intel Xeon).", "r²SCAN+rVV10 single point with band energies, 3 runs (11 atoms, 384 k-points, spin-polarised): from 3.9 min (bands at 44 k-points) to 4.7 min (bands at 193 k-points) on 16 vCPUs (Intel Xeon), summing to 13 min.", "r²SCAN+rVV10 single point with density of states (11 atoms, 60 k-points, 480-point k-mesh for the density of states, spin-polarised): 78 s on 16 vCPUs (AMD EPYC).", "r²SCAN+rVV10+SOC single point with density of states (11 atoms, 60 k-points, 480-point k-mesh for the density of states): 12 min on 16 vCPUs (AMD EPYC).", "Together these used 840 vCPU-hours."]}}